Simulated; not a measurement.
{"series": "MoCp(CO)2(NO)* + H* → Mo(CO)2(NO)* + CpH* (CpH is cyclopentadiene, C5H6) (Cp is cyclopentadienyl, C5H5) on Mo(321)", "what_changes": "the layer that covers the face", "about": "These values are gathered from the members' own records, and the series may have further members that aren't given here. A pair of members is compared in the methods that have both. The methods disagree on it if two put it in opposite orders, each by more than any stated margin, and it's otherwise too close to tell if one is within that margin. Signs are counted likewise. A percentage is null where the mean size is within the margin. Agreement between methods doesn't show that they're right.", "quantities": [{"quantity": "the top above the reactants, in eV", "methods_and_checks": ["Plane-wave PAW DFT. rev-vdW-DF2 made the structures and vibrations, from starts that learned potentials proposed, and r²SCAN+rVV10, optB88-vdW and RPBE are single points on those structures. optB88-vdW is close kin to rev-vdW-DF2, so their agreement shows little. RPBE has no dispersion, so it binds large fragments too weakly, to the slab and to each other. A star marks what is adsorbed. Energies are electronic, with no zero-point energy unless they say so. PET-MAD ran with D3 dispersion. A covered cell keeps its whole layer, and no barrier to getting through that is counted. Against 15 barriers of small molecules on Ru, Rh, Ir and NiAl, derived from measurements (three are those of functionals that match molecular beams, one of them RPBE), the mean absolute error was 0.41 eV (46% of the mean size) in rev-vdW-DF2, 0.50 (55%) in r²SCAN+rVV10, 0.35 (39%) in optB88-vdW and 0.16 (18%) in RPBE. On average rev-vdW-DF2 put the 7 from the gas 0.56 eV (77%) too low, the 5 splittings on the surface 0.29 eV (31%) too low and the 3 recombinations 0.28 eV (22%) too high. In rev-vdW-DF2, 29 differences between them of over 0.2 eV (0.87 on average) were 58% off, and 86% had the right sign. So rev-vdW-DF2 missed our pass mark (0.2 eV and 25%, with differences under 50% off and 85% right in sign). RPBE met it. Trends between faces are barely tested. No measured case had a halogen, a precursor or a large ligand, or was on Mo or a silicide. That check is of clean faces. Among spectators only two values were checked, water's binding among O on Ru and CO's barrier to burning among O on Rh (with 0.44 of a layer, against the measured 0.5), and the mean absolute error was 0.18 eV (20% of the mean size) in rev-vdW-DF2, 0.33 (37%) in r²SCAN+rVV10, 0.18 (21%) in optB88-vdW and 0.27 (30%) in RPBE. These are too few for a pass."], "members": [{"member": "none", "note": "On the lowest proposed path DFT couldn't converge this step's saddle, so the barrier is only an estimate, which may be too high or too low.", "rev-vdW-DF2": 1.33, "r²SCAN+rVV10": 1.37, "optB88-vdW": 1.5, "RPBE": 1.66}, {"member": "H*, 18 in the cell, or 10.8 a nm²", "note": "On the lowest proposed path DFT couldn't converge this step's saddle, so the barrier is only an estimate, which may be too high or too low. Its own record lists doubts. ", "rev-vdW-DF2": 2.75, "r²SCAN+rVV10": 2.82, "optB88-vdW": 2.81, "RPBE": 2.68}], "agreement": {"margin": 0.05, "all methods but RPBE": {"on_each_member's_sign": {"agree": 2, "disagree": 0}, "on_each_pair's_order": {"agree": 1, "disagree": 0}}, "all methods": {"on_each_member's_sign": {"agree": 2, "disagree": 0}, "on_each_pair's_order": {"agree": 1, "disagree": 0}}, "r²SCAN+rVV10 against rev-vdW-DF2": {"on_each_member's_sign": {"agree": 2, "disagree": 0}, "on_each_pair's_order": {"agree": 1, "disagree": 0}, "mean_difference": 0.055, "mean_absolute_difference_as_percent_of_the_mean_size": 2.7, "mean_absolute_difference_in_changes_between_members_as_percent_of_their_mean_size": 2.1}, "optB88-vdW against rev-vdW-DF2": {"on_each_member's_sign": {"agree": 2, "disagree": 0}, "on_each_pair's_order": {"agree": 1, "disagree": 0}, "mean_difference": 0.115, "mean_absolute_difference_as_percent_of_the_mean_size": 5.6, "mean_absolute_difference_in_changes_between_members_as_percent_of_their_mean_size": 7.7}, "RPBE against rev-vdW-DF2": {"on_each_member's_sign": {"agree": 2, "disagree": 0}, "on_each_pair's_order": {"agree": 1, "disagree": 0}, "mean_difference": 0.13, "mean_absolute_difference_as_percent_of_the_mean_size": 9.8, "mean_absolute_difference_in_changes_between_members_as_percent_of_their_mean_size": 28.2}}}]}